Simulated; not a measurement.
{"formula": "Rh5CuZn4", "space_group": "P4/mmm", "property": "magnetic ground state among collinear orders", "method": {"name": "r²SCAN", "program": "dft", "known_error": "On metals with no moment on V to Ni or in an f shell in our tests, it told rightly whether a magnet has a net moment or is an antiferromagnet in 4 of 7, gave moments to 7 of 18 that have no magnetic order, and made weak magnets' moments several times too large. Its competing phases and elements may have used any of our builds. Put on one zero, their energies agreed within 0.13 meV per atom in nine of ten, but about one magnetic run in fifty ended in another state."}, "notes": ["The moments are spins alone, and a site's is that within a sphere whose radius is about 0.4 of its atom's shortest bond.", "A label such as Rh2 counts that element's sites, in the structure's order."], "caution": "Some of these results are doubtful; see the notes after them.", "structure": {"cell": {"a": 2.978, "c": 14.884}, "sites": [["Rh", "1a", 0, 0, 0], ["Rh", "2g", 0, 0, 0.2009], ["Rh", "2g", 0, 0, 0.4024], ["Cu", "1d", 0.5, 0.5, 0.5], ["Zn", "2h", 0.5, 0.5, 0.1004], ["Zn", "2h", 0.5, 0.5, 0.3016]], "relaxed_in": "r²SCAN", "starting_structure": "a calculated one from the Alexandria database"}, "values": {"magnetic_order": "ferromagnetic", "kind_of_order_is_decided_in_this_method": false, "net_moment_μB_per_formula_unit": 1.03, "magnetisation_T": 0.091, "site_moments_μB": {"Rh2": 0.04, "Rh3": 0.39, "Cu": 0.19}, "spin_polarisation_at_fermi_level_percent": -37, "list_of_orders": [{"order": "parallel spins", "energy_meV_per_magnetic_atom": 0}, {"order": "spins opposed in all of the Rh3–Rh3 pairs at 11.98 Å", "energy_meV_per_magnetic_atom": 0.2}, {"order": "no moments", "energy_meV_per_magnetic_atom": 9.8}]}, "ground_state": {"method": "r²SCAN", "program": "dft", "energy_above_hull_meV_per_atom": 39}, "notes_on_the_results": {"notes": ["By their coarse meshes of k-points, the list's energies can be several meV off.", "The polarisation is averaged over about 0.1 eV, and is negative since it favours the minority spin.", "The magnetic order is undecided, since the lowest states are too close to rank with confidence. One of them has opposed spins and no net moment, and the values are for another. DFT often gives a metal weak moments that the real one lacks, so this one's may not be real.", "This is the lowest state found from 14 collinear starts. The list's distances and energies, per magnetic atom, are from rougher runs with fewer k-points, on the structure relaxed from parallel spins. With the full k-points, and relaxed only where that promised a gain, the best other state lies 0.4 meV per magnetic atom higher. The atoms that count as magnetic here are 2/5 of the Rh.", "The ground state leaves out spin–orbit coupling, which is strong on Rh, and can change or remove the moments, and with them the order and any gap."]}}